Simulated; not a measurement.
{"material": "amorphous B₄₀Mo₃₁W₁₉Si₁₀", "nominal_atomic_percent": {"B": 40.0, "Mo": 31.0, "Si": 10.0, "W": 19.0}, "how_its_cells_were_made": "The learned potential PET-MAD-S 1.6 cooled 6 melts of about 100 atoms (starting temperature 4000 to 4500 K) at 110 to 120 K/ps, with its pressure corrected to DFT's, to 45% of their starting temperature, and then to 300 K in a few ps. VASP, in r²SCAN at one k-point, without spin, then relaxed each glass's atoms and volume at 0 K. So fast a quench leaves more disorder than a real glass has, and the composition may really crystallise or unmix.", "cell": "Number 6 of 6. One cell's values scatter about the glass's.", "atoms_in_the_cell": {"B": 40, "Mo": 31, "Si": 10, "W": 19}, "structure": {"method": "A learned potential's quench, relaxed in r²SCAN by VASP.", "cubic_cell_side_angstrom": 10.604, "positions_angstrom": {"B": [[9.5, 0.27, 2.76], [5.99, 6.08, 0.85], [7.87, 3.63, 2.43], [6.12, 7.66, 3.66], [3.85, 8.21, 5.71], [4.65, 9.49, 10.44], [4.51, 0.93, 7.69], [3.52, 9.45, 2.51], [6.67, 3.28, 9.57], [1.18, 9.84, 10.48], [4.11, 8.65, 9.05], [9.23, 7.32, 8.87], [2.72, 2.14, 5.11], [3.96, 6.93, 8.86], [5.9, 7.3, 8.55], [8.1, 4.27, 4.1], [1.04, 9.58, 5.9], [5.0, 2.6, 7.26], [1.34, 10.2, 7.48], [3.2, 7.8, 2.23], [8.9, 5.67, 9.36], [5.84, 8.81, 9.39], [0.35, 6.38, 5.71], [5.08, 1.02, 3.2], [0.3, 7.23, 4.2], [6.03, 10.39, 2.36], [8.93, 10.28, 1.23], [3.75, 4.2, 10.42], [6.44, 1.63, 10.46], [1.25, 3.12, 5.64], [1.1, 9.25, 8.9], [1.71, 6.25, 4.56], [8.75, 8.49, 1.07], [0.67, 7.56, 9.08], [6.71, 0.75, 3.87], [4.36, 4.29, 3.1], [0.22, 2.86, 4.19], [8.48, 8.61, 5.84], [8.44, 2.11, 6.56], [9.11, 2.99, 1.32]], "Mo": [[4.31, 3.93, 5.37], [4.83, 6.45, 6.79], [8.86, 6.62, 4.99], [8.76, 1.94, 4.26], [4.53, 0.76, 0.99], [7.7, 6.2, 7.44], [9.65, 9.3, 9.88], [7.63, 8.98, 8.11], [10.59, 5.84, 7.85], [0.52, 0.99, 9.13], [7.82, 9.23, 2.99], [10.32, 6.63, 0.25], [3.02, 10.57, 9.14], [10.22, 8.48, 7.17], [5.13, 9.5, 4.25], [5.11, 9.44, 7.22], [2.49, 8.04, 7.55], [5.65, 3.6, 1.19], [0.2, 1.93, 2.21], [7.46, 7.24, 10.28], [10.08, 9.46, 4.46], [9.85, 4.64, 2.68], [5.26, 8.22, 1.69], [7.12, 6.0, 2.76], [0.13, 1.12, 6.22], [2.22, 8.62, 4.19], [7.62, 0.02, 5.79], [2.68, 2.24, 7.26], [6.96, 9.95, 0.21], [2.25, 5.66, 9.53], [7.87, 4.67, 0.39]], "Si": [[9.44, 7.2, 2.61], [1.43, 4.49, 1.2], [3.93, 4.33, 7.87], [9.07, 0.43, 7.92], [6.55, 8.01, 5.7], [0.56, 3.35, 7.84], [6.51, 5.29, 5.2], [8.68, 1.7, 10.07], [2.0, 0.67, 0.97], [3.27, 2.85, 1.81]], "W": [[2.97, 10.54, 5.98], [2.08, 2.71, 10.13], [3.97, 6.46, 4.08], [4.63, 2.44, 9.43], [5.46, 5.28, 9.5], [7.57, 1.44, 1.81], [6.18, 3.11, 3.8], [3.91, 5.75, 1.44], [9.64, 3.97, 5.79], [10.26, 3.85, 10.2], [2.86, 0.76, 3.39], [1.43, 6.64, 2.37], [2.04, 5.07, 6.4], [8.34, 3.8, 8.21], [6.8, 1.36, 8.11], [2.11, 4.02, 3.68], [5.17, 1.35, 5.52], [2.55, 8.05, 10.56], [0.25, 9.3, 1.79]]}}, "density": {"method": "The volume that VASP's r²SCAN gave after the learned potential's quench.", "known_error": "Against 31 measured amorphous metals it was 3% high on average, and its root-mean-square error in a change was 9%.", "g_per_cm3": 10.0}, "resistivity": {"method": "Calculated by the Kubo–Greenwood formula, in r²SCAN without spin, by our plane-wave PAW DFT code, at 500 eV on a shifted 3×3×3 mesh. The formula's delta function is broadened to a half-width of 0.1 eV at 1/e of its height. The conductivity is averaged over the axes. The structure is VASP's relaxed one, with no thermal motion, so the temperature enters only by the Fermi function. Spin–orbit coupling, localisation beyond the cell, and a real sample's impurities, voids and surfaces are left out.", "known_error": "It narrowly missed our bar on 93 measured amorphous metals with under 40% of Mn, Fe and Co. It was about 10% low on average, and the root-mean-square error of the logarithm was 26% (32% among films), against 53% for one constant. By a split made afterwards, the 71 that are based on transition metals give 21% against 28%, with 83% of clearly different pairs in the right order, where our bar is 85%. All ten that measure over 300 µΩ cm came out at 0.4 to 0.7 of that. Only one of the 93 held nitrogen, and none was a boride or phosphide of an early transition metal.", "cautions": ["Some of these results are doubtful; see the notes after them."], "at_300_k_microohm_cm": 199.0, "at_other_broadenings_microohm_cm": {"0.05 eV": 228.0, "0.2 eV": 181.0, "0.4 eV": 168.0}, "notes_on_the_results": {"cautions": ["In this cell, the program found no broadening at which the conductivity is level at 300 K.", "Among the checked alloys that were calculated at 100 to 200 µΩ cm, one constant did as well as this method (22%), so a small difference from another such alloy may not be real."]}}, "density_of_states": {"method": "Our sums over the same levels, in r²SCAN without spin, by our plane-wave PAW DFT code, each broadened by exp(−x²/s²) with s = 0.15 eV, and counting both spins.", "known_error": "It wasn't checked against measurements. A measured Sommerfeld coefficient is larger than the bare one, by the electrons' coupling to vibrations and spins.", "at_the_fermi_level_per_ev_and_atom": 0.41}, "run_times": ["r²SCAN ground state and Kubo–Greenwood sums in our DFT code (100 atoms): 99 s on 16 vCPUs (AMD EPYC)."]}